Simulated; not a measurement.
{"formula": "ScMgIr2", "space_group": "Fm-3m", "property": "plasma frequency and Fermi velocity", "method": {"name": "r²SCAN", "program": "The DFT code and BoltzTraP2 26.3.1", "known_error": "In our tests on 28 metals, its plasma frequencies missed the measured ones by 13% in the median and were mostly too high, most of all in the magnets Fe and FeSn, at 1.7 and 2.6 times the measured."}, "notes": ["BoltzTraP2 interpolated the bands from 286 irreducible k-points. The sums over the Fermi surface are at 300 K, without spin–orbit coupling. The plasma frequency is Drude's, unscreened. All electrons are taken to have one mean free path λ, which isn't calculated. Correlations that make electrons heavier are left out."], "values": {"plasma_frequency_eV": 7.22, "rms_fermi_velocity_1e5_m_per_s": 8.81, "resistivity_times_mean_free_path_1e-16_ohm_m2": 8.57}, "structure": {"cell": {"a": 6.304}, "sites": [["Sc", "4a", 0, 0, 0], ["Mg", "4b", 0.5, 0.5, 0.5], ["Ir", "8c", 0.25, 0.25, 0.25]], "relaxed_in": "r²SCAN", "starting_structure": "a calculated one from the Open Quantum Materials Database"}, "ground_state": {"method": "r²SCAN", "program": "dft", "energy_above_hull_meV_per_atom": 10, "magnetic_order": "none"}, "notes_on_the_results": {"notes": ["On their own k-mesh, these sums have 0.40 states per eV and atom at the Fermi level."]}, "run_times": {"this_property": ["r²SCAN single point with band energies, 5 runs (4 atoms, 9×9×9 k-mesh): from 5 s (bands at 56 k-points) to 8 s (bands at 320 k-points) on 4 vCPUs (AMD EPYC), summing to 33 s.", "BoltzTraP2, band interpolation and Boltzmann transport, 3 runs (4 atoms, 3 bands): from 8 s (56 irreducible k-points) to 10 s (286 irreducible k-points) on 4 vCPUs (AMD EPYC), summing to 26 s.", "Together these used 3.9 vCPU-minutes."]}}